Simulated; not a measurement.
{"formula": "NaHS3", "space_group": "P2_1", "property": "electric field gradients and quadrupole couplings", "method": {"name": "r²SCAN", "program": "dft", "known_error": "In our tests on 74 crystals, 83 quadrupole couplings of various elements lay typically 10% from the measured ones, and within 25% four times in five, though small ones can be far off."}, "notes": ["The gradients are for atoms at rest. Vzz is the tensor's principal value of largest size. A coupling is the size of eQVzz/h, for the isotope's tabulated quadrupole moment Q (Stone, IAEA, INDC(NDS)-0833, 2021). A site's number counts its element's sites in the structure's order.", "Our tests had no ²H.", "The remaining notes are on the crystal's structure and ground state.", "The gap in r²SCAN is typically 20 to 30% too narrow, by our tests."], "caution": "Some of these results are doubtful; see the notes after them.", "values": {"sites": {"Na": {"Vzz_1e21_V_per_m2": -0.49, "asymmetry": 0.79, "Vzz_axis": "at 32° to its shortest bond (to S)", "isotope": "23Na", "quadrupole_coupling_size_MHz": 1.23, "highest_NQR_line_MHz": 0.678}, "H": {"Vzz_1e21_V_per_m2": 1.22, "asymmetry": 0.19, "isotope": "2H", "quadrupole_coupling_size_MHz": 0.084, "highest_NQR_line_MHz": 0.067}, "S1": {"Vzz_1e21_V_per_m2": 21.3, "asymmetry": 0.98, "isotope": "33S", "quadrupole_coupling_size_MHz": 35.8, "highest_NQR_line_MHz": 20.6}, "S2": {"Vzz_1e21_V_per_m2": 26.3, "asymmetry": 0.04, "isotope": "33S", "quadrupole_coupling_size_MHz": 44.2, "highest_NQR_line_MHz": 22.1}, "S3": {"Vzz_1e21_V_per_m2": -29.2, "asymmetry": 0.53, "isotope": "33S", "quadrupole_coupling_size_MHz": 49.0, "highest_NQR_line_MHz": 25.6}}}, "structure": {"cell": {"a": 4.736, "b": 9.595, "c": 4.62, "beta": 110.02}, "sites": [["Na", "2a", 0.2051, 0, 0.1305], ["H", "2a", 0.1452, 0.301, 0.4323], ["S", "2a", 0.0477, 0.7003, 0.5148], ["S", "2a", 0.398, 0.4384, 0.2655], ["S", "2a", 0.4305, 0.7615, 0.8706]], "relaxed_in": "r²SCAN", "starting_structure": "a calculated one from the Alexandria database"}, "ground_state": {"method": "r²SCAN", "program": "dft", "energy_above_hull_meV_per_atom": 39, "magnetic_order": "none"}, "notes_on_the_results": {"notes": ["Where the asymmetry is near 1, Vzz's sign and axis say little."]}, "run_times": {"this_property": ["r²SCAN single point with electric field gradients (10 atoms, 210 k-points): 14 s on 4 vCPUs (Intel Xeon)."]}}